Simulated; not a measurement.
{"formula": "ScPd2Ga", "space_group": "Fm-3m", "property": "plasma frequency and Fermi velocity", "method": {"name": "r²SCAN", "program": "The DFT code and BoltzTraP2 26.3.1", "known_error": "In our tests on 28 metals, its plasma frequencies missed the measured ones by 13% in the median and were mostly too high, most of all in the magnets Fe and FeSn, at 1.7 and 2.6 times the measured."}, "notes": ["BoltzTraP2 interpolated the bands from 120 irreducible k-points. The sums over the Fermi surface are at 300 K, without spin–orbit coupling. The plasma frequency is Drude's, unscreened. All electrons are taken to have one mean free path λ, which isn't calculated. Correlations that make electrons heavier are left out."], "caution": "The crystal's structure or ground state is in some doubt; see the notes after the results.", "structure": {"cell": {"a": 6.336}, "sites": [["Sc", "4a", 0, 0, 0], ["Pd", "8c", 0.25, 0.25, 0.25], ["Ga", "4b", 0.5, 0.5, 0.5]], "relaxed_in": "r²SCAN", "starting_structure": "a measured one from the Crystallography Open Database"}, "values": {"plasma_frequency_eV": 6.01, "rms_fermi_velocity_1e5_m_per_s": 6.86, "resistivity_times_mean_free_path_1e-16_ohm_m2": 9.47}, "ground_state": {"method": "r²SCAN", "program": "dft", "energy_above_hull_meV_per_atom": 0, "magnetic_order": "none"}, "notes_on_the_results": {"notes": ["The remaining notes are on the crystal's structure and ground state.", "Learned potentials relaxed some other structures of this formula and put them higher, and DFT didn't calculate them, so one may still be lower."]}, "run_times": {"this_property": ["r²SCAN single point with band energies, 3 runs (4 atoms, 9×9×9 k-mesh): from 2 s (bands at 56 k-points) to 6 s (bands at 320 k-points) on 4 vCPUs (AMD EPYC), summing to 12 s.", "BoltzTraP2, band interpolation and Boltzmann transport, 2 runs (4 atoms, 4 bands): 5 s (56 irreducible k-points) and 5 s (120 irreducible k-points) on 4 vCPUs (AMD EPYC).", "Together these used 88 vCPU-seconds."]}}